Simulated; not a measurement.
{"formula": "Sr3CaSb2", "space_group": "Immm", "property": "Bader charges", "method": {"name": "r²SCAN+rVV10, with Bader's analysis of the density", "program": "our DFT code", "known_error": "In our tests on over 100 crystals, our DFT code's and VASP's mean charges of an element differed by 0.01 e in the median, and by about 0.3 e at most, in perchlorates, where our DFT code's match a calculation with all the electrons."}, "notes": ["Sites are numbered by element in the order of the structure's list, and are given only where an element's atoms differ by 0.05 e or more.", "A Bader charge is not an oxidation state: in a salt it's usually smaller, and in an alloy it also counts how the atoms share the space.", "Our own script averages the atoms' charges, and gives any maximum of the density on a bond between two like atoms of a non-metal or metalloid to those atoms.", "Electrons between the atoms, as in an electride, count as an atom's unless the density has a maximum there.", "The values leave out spin–orbit coupling."], "structure": {"cell": {"a": 4.932, "b": 4.966, "c": 17.505}, "sites": [["Sr", "2a", 0, 0, 0], ["Sr", "4j", 0.5, 0, 0.1761], ["Ca", "2c", 0.5, 0.5, 0], ["Sb", "4j", 0.5, 0, 0.3668]], "relaxed_in": "r²SCAN+rVV10", "starting_structure": "a calculated one from the Alexandria database"}, "values": {"mean_charges_e": {"Sr": 1.28, "Ca": 1.16, "Sb": -2.13}, "charges_of_unlike_sites_e": {"Sr1": 1.13, "Sr2": 1.36}, "mean_basin_volumes_Å3": {"Sr": 23.1, "Ca": 18.3, "Sb": 58.3}, "electrons_outside_the_atoms_per_formula_unit": 0.73}, "ground_state": {"method": "r²SCAN+rVV10", "program": "our DFT code", "energy_above_hull_meV_per_atom": 26, "magnetic_order": "none"}, "notes_on_the_results": {"notes": ["The density has maxima away from the nuclei, whose 0.73 electrons per formula unit belong to no atom.", "The basins leave out 5% of the cell, where the density is under 0.001 electrons per bohr³ or belongs to no atom."]}, "run_times": {"this_property": ["Our DFT code, r²SCAN+rVV10 single point with Bader charges (6 atoms, 392 k-points): 26 s on 4 vCPUs (AMD EPYC)."]}}